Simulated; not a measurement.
{"formula": "LaCr4Al8", "space_group": "I4/mmm", "property": "surface energy and work function", "of": {"face": "(1 0 0)", "terminations": ["Al, with Al at 0.74 Å and 4 Cr at 0.93 Å beneath it as cut", "LaAl4, with Al at 1.35 Å beneath it as cut"]}, "method": {"name": "r²SCAN on a slab", "program": "dft", "known_error": "In our r²SCAN tests on four faces of Fe and Ni, work functions were 0.25 to 1.0 eV too low, and Fe's mean surface energy matched measurement; other magnets' are untested."}, "notes": ["The slab was started in the crystal's magnetic order, and no other was tried at the face.", "The surface stress is rough: in our test on one face of a metal, it went from 0.8 to 1.9 N/m with the mesh and the thickness.", "The moments are sizes, for each element's outermost atoms, however deep those lie. Each is within a sphere whose radius is about 0.4 of its atom's shortest bond, so a change in that bond at the face changes the value by that alone.", "The cut breaks 23.0 Al–Al (2.71 to 3.24 Å), 16.7 Cr–Al (2.64 to 2.80 Å), 8.4 La–Cr (3.49 Å) and 6.3 La–Al (3.22 to 3.35 Å) bonds per nm², for the two new faces together.", "The slab's two sides differ, so its energy and stress are their means, and any pair of numbers is in the order of the terminations.", "The slab is bare and stoichiometric. A learned potential (PET-OMat) chose its cut and starting positions, from which r²SCAN relaxed it, with its middle held. A reconstruction may have been missed, and no other thickness was tried.", "The remaining notes are on the crystal's structure and ground state.", "r²SCAN puts the magnetic metals Cr, Fe and Co too low in energy beside many of their compounds, so one that has been made can seem unstable, most of all where that element is among its competing phases.", "r²SCAN can give a metal moments that are too large, or that the real one lacks, and can choose the wrong order."], "structure": {"cell": {"a": 9.152, "c": 5.23}, "sites": [["La", "2a", 0, 0, 0], ["Cr", "8f", 0.25, 0.25, 0.25], ["Al", "8i", 0.3519, 0, 0], ["Al", "8j", 0.2709, 0.5, 0]], "relaxed_in": "r²SCAN", "starting_structure": "a calculated one from the Materials Project", "slab": {"atoms": 52, "thickness_A": 18.3, "surface_cell": {"a": 5.23, "b": 9.15, "gamma": 90.0}}}, "values": {"mean_surface_energy_J_per_m2": 1.41, "work_function_eV": [4.52, 3.98], "mean_tensile_surface_stress_averaged_over_directions_N_per_m": 1.0, "outer_atoms_move_out_from_slab_middle_A": [{"Al": -0.1}, {"La": 0.1, "Al": {"least": -0.07, "greatest": 0.06}}], "moment_within_spheres_of_topmost_atoms_μB": [{"Cr": 3.26}, {"Cr": 3.03}], "their_moment_within_spheres_in_the_crystal_μB": [{"Cr": 3.02}, {"Cr": 3.02}]}, "ground_state": {"method": "r²SCAN", "program": "dft", "energy_above_hull_meV_per_atom": 9, "magnetic_order": "antiferromagnetic"}, "run_times": {"this_property": ["The learned potential PET-OMat, first guess at the structure, which DFT may not use (26 atoms): 9 s on 4 vCPUs (Intel Xeon).", "The learned potential PET-OMat, screening and relaxations of candidate slabs, 4 runs: from 39 s (at most 96 atoms, 1 face) to 2.5 min (at most 200 atoms, 6 faces) on 16 vCPUs (Intel Xeon), summing to 5.5 min.", "r²SCAN relaxation in a fixed cell, 6 runs (spin-polarised, cell with vacuum): from 87 s (52 atoms, 21 k-points, 7 steps) to 13 min (78 atoms, 16 k-points, 5 steps) on 16 vCPUs (Intel Xeon), summing to 22 min.", "r²SCAN single point, 7 runs (spin-polarised): from 76 s (52 atoms, 55 k-points, cell with vacuum) to 7.7 min (78 atoms, 36 k-points, cell with vacuum) on 16 vCPUs, summing to 21 min.", "r²SCAN single point (26 atoms, 528 k-points, spin-polarised): 5 s on one H100 GPU.", "r²SCAN single point (26 atoms, 605 k-points, spin-polarised): 8.0 min on 4 vCPUs (Intel Xeon 6975P-C).", "Together these used 14 vCPU-hours and 5 s of an H100.", "These runs were for 6 cuts of its faces together."]}}